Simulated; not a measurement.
{"material": "amorphous Ge₀.₅Ti₀.₅O₁.₄₅N₀.₃₆ on Si", "family": "amorphous insulators on silicon, germanium and other cubic channels", "design": {"channel": "Si", "host": "Ti", "guest": "Ge", "share": 0.5, "nitrogen": 0.2}, "what": "one periodic stack of amorphous Ge₀.₅Ti₀.₅O₁.₄₅N₀.₃₆ and Si(001), with two interfaces", "formula": "Ti22Ge22N18O77Si88", "method": "A stack is periodic, with two abrupt interfaces on Si(001), and has no native oxide, interlayer, hydrogen or fixed charge. The insulator has just enough extra anions to take the electrons of the faces' cut bonds. The insulator was melted and quenched between the faces by the learned potential PET-MAD, with every mass set to 25 u, under restraints that keep the channel whole, its back bonds free of anions, the anions apart and the film unpolarised. Then r²SCAN relaxed it for up to about eight steps at one k-point, with the channel's inner planes held, and lined up the two sides by the potentials at their atoms. The insulator's edges are medians over 6 cells of the glass alone, which PET-MAD quenched and r²SCAN relaxed. They are from PBE0 with 1/ε∞ of exact exchange, in one snapshot of PET-MAD's zero-point and 300 K vibrations. The channel's edges are HSE06's at r²SCAN's lattice, with the valence edge raised as spin–orbit coupling raises r²SCAN's. The code is our DFT code, but for the channel's lattice and spin–orbit shift and the glass's ε∞, which are VASP's.", "check_against_measurements": {"summary": "This method failed its check, against internal photoemission from one group on 12 channels and photoemission from seven groups on silicon. Between channels, a change in the insulator's conduction edge over the channel's valence edge was 0.68 eV off (root mean square), where 0.5 was allowed and predicting no change gives 0.70. A change of insulator was 0.69 eV off for electrons, against 0.64, and 0.87 for holes, against 0.92. Without silica, both were about twice as far off as predicting no change. Against internal photoemission, the conduction edges of insulators other than silica lay 0.5 eV too low on silicon, on average, and 0.5 eV too high on germanium. Barriers for holes were 0.7 eV too high on average, and Al₂O₃'s and HfO₂'s on silicon 0.9 to 2.3 eV too high. Nine of the alloy channels weren't compared, SiGe among them. The channel's gap, which the barrier for electrons subtracts, is unchecked, as are the density, the permittivity and the bonds.", "properties": {}}, "caveats": ["The potential feels no long-range field, and it sets where the ions near the interface end up, and so the interface's dipole. Melting eight pairs again in r²SCAN moved their mean barriers by up to 0.7 eV, and the standard errors leave that out.", "A stack has a gap if r²SCAN gives it over 0.3 eV at its one k-point. The others are averaged in, and the mean is unsound if they are the majority.", "By our own rule, a cell is partly crystallised if its cations' strongest Bragg peak is over half a perfect crystal's. Glassy ones have 0.15 to 0.4 of it, and some lie between.", "The hybrid's gaps of these glasses can miss those of real films by about 2 eV either way. Silica's is 9.9 eV against a measured 8.9 (Afanas'ev and Stesmans, 2000)."], "against_photoemission": "This very pair wasn't compared. In the check's TiO₂ on Si, the barrier for holes is 1.13 eV above one group's measured value. Nitrogen moves the valence edge, and this design may miss by another amount.", "this_stack": {"electron_barrier_ev": null, "hole_barrier_ev": null, "r2scan_gap_at_one_k_point_ev": 0.014}, "mean_of_all_stacks": {"electron_barrier_ev": null, "hole_barrier_ev": null, "percent_with_a_gap": 30.0}, "partly_crystallised": false, "strongest_bragg_peak_of_the_cations": 0.237, "mean_atom_of_the_channel_faces": {"bonds_to_insulator_anions": 2.125, "bonds_to_insulator_cations": 0.0, "bonds_along_the_face": 0.0, "share_with_under_four_bonds": 0.0}, "largest_force_left_ev_angstrom": 0.112, "quench_ps": 14.7, "structure_from_learned_potential": {"lattice_angstrom": [[10.88, 0.0, 0.0], [0.0, 10.88, 0.0], [0.0, 0.0, 31.007]], "sites_fractional": [["Si", 0.0363, 0.096, 0.4586], ["Si", 0.2581, 0.2488, 0.4302], ["Si", 0.0113, 0.5325, 0.444], ["Si", 0.2249, 0.7419, 0.4473], ["Si", 0.5272, 0.0218, 0.4375], ["Si", 0.7197, 0.2406, 0.4356], ["Si", 0.4617, 0.4524, 0.4419], ["Si", 0.7638, 0.7461, 0.4325], ["Si", 0.1171, 0.3819, 0.3975], ["Si", 0.3826, 0.1185, 0.3907], ["Si", 0.1222, 0.8871, 0.4006], ["Si", 0.3696, 0.6247, 0.4021], ["Si", 0.6118, 0.3753, 0.3913], ["Si", 0.882, 0.1269, 0.3996], ["Si", 0.6306, 0.8761, 0.3945], ["Si", 0.887, 0.6248, 0.39], ["Si", 0.9979, 0.2532, 0.3525], ["Si", 0.2479, 0.9945, 0.3516], ["Si", 0.0105, 0.7595, 0.3514], ["Si", 0.2486, 0.5033, 0.3533], ["Si", 0.4987, 0.2479, 0.3476], ["Si", 0.7572, 0.0025, 0.3522], ["Si", 0.4973, 0.7473, 0.3541], ["Si", 0.7496, 0.4995, 0.3509], ["Si", 0.125, 0.125, 0.307], ["Si", 0.375, 0.375, 0.307], ["Si", 0.125, 0.625, 0.307], ["Si", 0.375, 0.875, 0.307], ["Si", 0.625, 0.125, 0.307], ["Si", 0.875, 0.375, 0.307], ["Si", 0.625, 0.625, 0.307], ["Si", 0.875, 0.875, 0.307], ["Si", 0.0, 0.0, 0.2632], ["Si", 0.25, 0.25, 0.2632], ["Si", 0.0, 0.5, 0.2632], ["Si", 0.25, 0.75, 0.2632], ["Si", 0.5, 0.0, 0.2632], ["Si", 0.75, 0.25, 0.2632], ["Si", 0.5, 0.5, 0.2632], ["Si", 0.75, 0.75, 0.2632], ["Si", 0.125, 0.375, 0.2193], ["Si", 0.375, 0.125, 0.2193], ["Si", 0.125, 0.875, 0.2193], ["Si", 0.375, 0.625, 0.2193], ["Si", 0.625, 0.375, 0.2193], ["Si", 0.875, 0.125, 0.2193], ["Si", 0.625, 0.875, 0.2193], ["Si", 0.875, 0.625, 0.2193], ["Si", 0.0, 0.25, 0.1754], ["Si", 0.25, 0.0, 0.1754], ["Si", 0.0, 0.75, 0.1754], ["Si", 0.25, 0.5, 0.1754], ["Si", 0.5, 0.25, 0.1754], ["Si", 0.75, 0.0, 0.1754], ["Si", 0.5, 0.75, 0.1754], ["Si", 0.75, 0.5, 0.1754], ["Si", 0.125, 0.125, 0.1316], ["Si", 0.375, 0.375, 0.1316], ["Si", 0.125, 0.625, 0.1316], ["Si", 0.375, 0.875, 0.1316], ["Si", 0.625, 0.125, 0.1316], ["Si", 0.875, 0.375, 0.1316], ["Si", 0.625, 0.625, 0.1316], ["Si", 0.875, 0.875, 0.1316], ["Si", 0.9968, 0.995, 0.0861], ["Si", 0.2499, 0.2519, 0.0893], ["Si", 0.0034, 0.4961, 0.0867], ["Si", 0.2524, 0.7468, 0.086], ["Si", 0.4992, 0.0008, 0.0875], ["Si", 0.7556, 0.2466, 0.0869], ["Si", 0.5016, 0.4983, 0.0853], ["Si", 0.7553, 0.7496, 0.088], ["Si", 0.1333, 0.3724, 0.0427], ["Si", 0.3618, 0.1212, 0.0451], ["Si", 0.1104, 0.8555, 0.0426], ["Si", 0.3822, 0.6277, 0.0398], ["Si", 0.638, 0.3747, 0.0425], ["Si", 0.8756, 0.1218, 0.0403], ["Si", 0.6277, 0.8751, 0.0461], ["Si", 0.8795, 0.6232, 0.0436], ["Si", 0.0286, 0.226, 0.0002], ["Si", 0.2186, 0.0046, 0.0087], ["Si", 0.0186, 0.7068, 0.993], ["Si", 0.2436, 0.5125, 0.9982], ["Si", 0.5519, 0.2465, 0.9915], ["Si", 0.7266, 0.0125, 0.9993], ["Si", 0.5384, 0.7316, 0.999], ["Si", 0.7451, 0.5183, 0.9992], ["Ti", 0.9294, 0.256, 0.6886], ["N", 0.1941, 0.746, 0.7634], ["O", 0.2732, 0.3801, 0.8827], ["O", 0.1826, 0.14, 0.4573], ["O", 0.4688, 0.7666, 0.5547], ["Ti", 0.9257, 0.6077, 0.5491], ["O", 0.7226, 0.7241, 0.8989], ["O", 0.8175, 0.1046, 0.7979], ["Ge", 0.5145, 0.5091, 0.6841], ["O", 0.1294, 0.6057, 0.987], ["Ge", 0.1746, 0.3748, 0.8361], ["O", 0.6133, 0.6335, 0.8045], ["Ge", 0.6522, 0.8536, 0.9221], ["O", 0.5283, 0.8054, 0.7394], ["O", 0.7335, 0.6801, 0.6318], ["O", 0.9978, 0.2888, 0.9533], ["O", 0.5243, 0.3458, 0.6765], ["O", 0.2891, 0.9485, 0.9662], ["O", 0.1042, 0.0043, 0.8038], ["N", 0.9295, 0.5005, 0.4913], ["Ge", 0.8134, 0.8083, 0.6063], ["Ti", 0.9084, 0.3658, 0.9124], ["Ge", 0.1455, 0.9088, 0.7573], ["Ti", 0.3521, 0.2831, 0.9228], ["O", 0.8447, 0.0288, 0.5741], ["O", 0.1901, 0.8989, 0.6563], ["O", 0.8904, 0.5321, 0.8739], ["N", 0.2742, 0.7793, 0.4994], ["O", 0.748, 0.5609, 0.543], ["O", 0.9306, 0.5473, 0.6051], ["O", 0.242, 0.1626, 0.9217], ["N", 0.0152, 0.342, 0.8512], ["N", 0.2396, 0.0359, 0.7317], ["N", 0.5801, 0.1364, 0.589], ["N", 0.1508, 0.5278, 0.7091], ["Ti", 0.2484, 0.6615, 0.5489], ["N", 0.965, 0.7269, 0.9392], ["O", 0.4905, 0.5633, 0.6302], ["Ti", 0.2888, 0.565, 0.8926], ["O", 0.4562, 0.422, 0.8146], ["Ti", 0.8689, 0.9118, 0.5145], ["O", 0.3551, 0.9966, 0.558], ["O", 0.3955, 0.5514, 0.7198], ["N", 0.2037, 0.545, 0.8363], ["O", 0.2512, 0.2731, 0.7083], ["O", 0.7289, 0.4133, 0.6353], ["Ge", 0.8394, 0.6287, 0.9183], ["O", 0.6378, 0.6214, 0.9878], ["N", 0.9066, 0.4218, 0.6978], ["O", 0.4666, 0.9557, 0.4793], ["O", 0.346, 0.5208, 0.5487], ["Ti", 0.8646, 0.826, 0.7081], ["O", 0.5385, 0.4717, 0.4861], ["O", 0.4538, 0.0777, 0.8056], ["O", 0.2773, 0.4116, 0.6301], ["O", 0.096, 0.6161, 0.5432], ["O", 0.5239, 0.8039, 0.9525], ["Ti", 0.4417, 0.2528, 0.8114], ["O", 0.8498, 0.188, 0.6403], ["O", 0.0064, 0.9957, 0.4957], ["O", 0.5309, 0.0839, 0.6941], ["N", 0.821, 0.4904, 0.951], ["Ge", 0.3932, 0.8785, 0.5211], ["O", 0.5298, 0.3148, 0.9448], ["N", 0.6619, 0.8736, 0.5972], ["O", 0.8075, 0.2921, 0.5561], ["O", 0.3047, 0.4662, 0.9522], ["O", 0.9782, 0.2252, 0.4778], ["Ti", 0.9267, 0.3356, 0.5151], ["Ge", 0.1135, 0.6572, 0.8075], ["Ge", 0.2366, 0.0013, 0.9162], ["O", 0.0686, 0.3433, 0.5523], ["Ge", 0.1954, 0.1911, 0.754], ["O", 0.7158, 0.903, 0.6917], ["N", 0.9793, 0.9216, 0.7384], ["O", 0.6926, 0.6362, 0.4576], ["Ge", 0.5914, 0.226, 0.7073], ["O", 0.2153, 0.7064, 0.9081], ["N", 0.46, 0.832, 0.6489], ["Ti", 0.951, 0.0617, 0.6212], ["Ti", 0.1564, 0.2719, 0.5925], ["N", 0.4513, 0.2119, 0.8774], ["O", 0.5591, 0.2619, 0.7612], ["O", 0.8002, 0.3889, 0.7956], ["O", 0.6084, 0.9514, 0.881], ["O", 0.121, 0.633, 0.4541], ["O", 0.311, 0.1242, 0.6367], ["O", 0.7079, 0.9744, 0.5136], ["O", 0.0491, 0.0973, 0.6721], ["Ti", 0.4753, 0.0376, 0.8602], ["Ge", 0.0751, 0.7829, 0.8989], ["O", 0.3554, 0.3475, 0.453], ["O", 0.6186, 0.1359, 0.4509], ["Ti", 0.4097, 0.43, 0.5891], ["Ge", 0.2079, 0.0508, 0.6729], ["Ge", 0.2629, 0.6534, 0.716], ["O", 0.6447, 0.572, 0.7106], ["O", 0.7809, 0.7528, 0.7533], ["Ge", 0.9892, 0.5428, 0.7248], ["O", 0.7538, 0.2223, 0.7199], ["Ge", 0.2995, 0.7807, 0.6527], ["Ge", 0.4092, 0.1209, 0.5887], ["O", 0.409, 0.2054, 0.0013], ["O", 0.6354, 0.4593, 0.875], ["Ti", 0.7288, 0.2427, 0.7855], ["O", 0.1189, 0.108, 0.9917], ["O", 0.2555, 0.7159, 0.6036], ["N", 0.9875, 0.5655, 0.7832], ["N", 0.8927, 0.778, 0.5557], ["Ti", 0.689, 0.295, 0.5948], ["O", 0.0812, 0.1229, 0.5898], ["O", 0.0246, 0.2028, 0.7483], ["O", 0.9256, 0.6649, 0.6923], ["O", 0.0731, 0.3192, 0.6476], ["O", 0.9105, 0.8892, 0.6434], ["Ti", 0.6229, 0.3005, 0.8892], ["Ge", 0.9245, 0.4573, 0.8223], ["O", 0.7587, 0.333, 0.4754], ["Ti", 0.5556, 0.915, 0.6946], ["O", 0.3378, 0.957, 0.8762], ["Ge", 0.1914, 0.3948, 0.6774], ["Ti", 0.8282, 0.5369, 0.6497], ["O", 0.4387, 0.6162, 0.8756], ["Ge", 0.5359, 0.5385, 0.8398], ["O", 0.0399, 0.7597, 0.844], ["N", 0.2579, 0.2656, 0.801], ["O", 0.6317, 0.1227, 0.9831], ["O", 0.3356, 0.2608, 0.5709], ["Ti", 0.9638, 0.0573, 0.7768], ["Ti", 0.5502, 0.7438, 0.6069], ["Ge", 0.6783, 0.0151, 0.5679], ["O", 0.6351, 0.2304, 0.8347], ["O", 0.5606, 0.379, 0.5729], ["O", 0.0906, 0.9419, 0.9066], ["O", 0.7819, 0.2646, 0.9052], ["O", 0.7581, 0.9319, 0.9558], ["Ge", 0.6351, 0.6888, 0.7524], ["O", 0.8506, 0.8244, 0.4651], ["Ti", 0.7054, 0.5028, 0.4926]]}, "structure_after_r2scan": {"lattice_angstrom": [[10.88, 0.0, 0.0], [0.0, 10.88, 0.0], [0.0, 0.0, 31.007]], "sites_fractional": [["Si", 0.027, 0.1048, 0.4594], ["Si", 0.2528, 0.2491, 0.4303], ["Si", 0.0055, 0.5343, 0.4436], ["Si", 0.2191, 0.741, 0.4466], ["Si", 0.5213, 0.0255, 0.4377], ["Si", 0.7142, 0.2425, 0.4362], ["Si", 0.4567, 0.4506, 0.442], ["Si", 0.7589, 0.7483, 0.4324], ["Si", 0.1133, 0.3838, 0.398], ["Si", 0.3778, 0.1202, 0.3907], ["Si", 0.1199, 0.8846, 0.3989], ["Si", 0.3675, 0.6245, 0.4024], ["Si", 0.6088, 0.3765, 0.3909], ["Si", 0.879, 0.1311, 0.4], ["Si", 0.6257, 0.8789, 0.3956], ["Si", 0.8819, 0.627, 0.3901], ["Si", 0.9977, 0.2535, 0.3525], ["Si", 0.2468, 0.9943, 0.3511], ["Si", 0.0082, 0.7571, 0.3506], ["Si", 0.2472, 0.5026, 0.3534], ["Si", 0.4971, 0.2466, 0.3475], ["Si", 0.7559, 0.0022, 0.3529], ["Si", 0.4965, 0.7474, 0.3541], ["Si", 0.7482, 0.4994, 0.3507], ["Si", 0.125, 0.125, 0.307], ["Si", 0.375, 0.375, 0.307], ["Si", 0.125, 0.625, 0.307], ["Si", 0.375, 0.875, 0.307], ["Si", 0.625, 0.125, 0.307], ["Si", 0.875, 0.375, 0.307], ["Si", 0.625, 0.625, 0.307], ["Si", 0.875, 0.875, 0.307], ["Si", 0.0, 0.0, 0.2632], ["Si", 0.25, 0.25, 0.2632], ["Si", 0.0, 0.5, 0.2632], ["Si", 0.25, 0.75, 0.2632], ["Si", 0.5, 0.0, 0.2632], ["Si", 0.75, 0.25, 0.2632], ["Si", 0.5, 0.5, 0.2632], ["Si", 0.75, 0.75, 0.2632], ["Si", 0.125, 0.375, 0.2193], ["Si", 0.375, 0.125, 0.2193], ["Si", 0.125, 0.875, 0.2193], ["Si", 0.375, 0.625, 0.2193], ["Si", 0.625, 0.375, 0.2193], ["Si", 0.875, 0.125, 0.2193], ["Si", 0.625, 0.875, 0.2193], ["Si", 0.875, 0.625, 0.2193], ["Si", 0.0, 0.25, 0.1754], ["Si", 0.25, 0.0, 0.1754], ["Si", 0.0, 0.75, 0.1754], ["Si", 0.25, 0.5, 0.1754], ["Si", 0.5, 0.25, 0.1754], ["Si", 0.75, 0.0, 0.1754], ["Si", 0.5, 0.75, 0.1754], ["Si", 0.75, 0.5, 0.1754], ["Si", 0.125, 0.125, 0.1316], ["Si", 0.375, 0.375, 0.1316], ["Si", 0.125, 0.625, 0.1316], ["Si", 0.375, 0.875, 0.1316], ["Si", 0.625, 0.125, 0.1316], ["Si", 0.875, 0.375, 0.1316], ["Si", 0.625, 0.625, 0.1316], ["Si", 0.875, 0.875, 0.1316], ["Si", 0.9955, 0.9958, 0.0861], ["Si", 0.2485, 0.253, 0.0895], ["Si", 0.0026, 0.4973, 0.0868], ["Si", 0.2504, 0.7482, 0.0861], ["Si", 0.4979, 0.0024, 0.0877], ["Si", 0.7534, 0.2478, 0.087], ["Si", 0.5, 0.5, 0.0855], ["Si", 0.754, 0.7509, 0.0882], ["Si", 0.1309, 0.3731, 0.0425], ["Si", 0.3583, 0.1202, 0.046], ["Si", 0.1075, 0.8557, 0.0422], ["Si", 0.3793, 0.6293, 0.0399], ["Si", 0.6333, 0.3749, 0.0429], ["Si", 0.8726, 0.1225, 0.0406], ["Si", 0.626, 0.877, 0.0466], ["Si", 0.8763, 0.6233, 0.0439], ["Si", 0.024, 0.2276, 0.0006], ["Si", 0.2146, 0.0062, 0.0087], ["Si", 0.0141, 0.7075, 0.9934], ["Si", 0.2394, 0.5152, 0.9985], ["Si", 0.5454, 0.2475, 0.992], ["Si", 0.7223, 0.015, 0.9997], ["Si", 0.5358, 0.7343, 0.0001], ["Si", 0.7403, 0.5195, 0.9999], ["Ti", 0.913, 0.2615, 0.6886], ["N", 0.1826, 0.7542, 0.7628], ["O", 0.2621, 0.3862, 0.8827], ["O", 0.1753, 0.1402, 0.4571], ["O", 0.4544, 0.7775, 0.5552], ["Ti", 0.9138, 0.6126, 0.5493], ["O", 0.7159, 0.7299, 0.8991], ["O", 0.8065, 0.1165, 0.7989], ["Ge", 0.5004, 0.5197, 0.6838], ["O", 0.1251, 0.6074, 0.9867], ["Ge", 0.1647, 0.3813, 0.8358], ["O", 0.5938, 0.6464, 0.8046], ["Ge", 0.6445, 0.8585, 0.9225], ["O", 0.5133, 0.8158, 0.7387], ["O", 0.724, 0.6866, 0.6333], ["O", 0.989, 0.2904, 0.9539], ["O", 0.508, 0.3565, 0.677], ["O", 0.2841, 0.955, 0.9652], ["O", 0.09, 0.0106, 0.8033], ["N", 0.9214, 0.5041, 0.4907], ["Ge", 0.7999, 0.8138, 0.6069], ["Ti", 0.9016, 0.3687, 0.9125], ["Ge", 0.1307, 0.9169, 0.7562], ["Ti", 0.3431, 0.2881, 0.9224], ["O", 0.8279, 0.0341, 0.5738], ["O", 0.1743, 0.9051, 0.6577], ["O", 0.8791, 0.5387, 0.8742], ["N", 0.2648, 0.7825, 0.4987], ["O", 0.7414, 0.562, 0.5429], ["O", 0.9197, 0.5512, 0.605], ["O", 0.2309, 0.1695, 0.9215], ["N", 0.0045, 0.3523, 0.8522], ["N", 0.2245, 0.044, 0.7311], ["N", 0.5648, 0.14, 0.588], ["N", 0.1379, 0.5363, 0.7082], ["Ti", 0.2358, 0.6679, 0.5487], ["N", 0.9581, 0.7287, 0.9399], ["O", 0.4792, 0.5747, 0.6304], ["Ti", 0.2794, 0.5707, 0.893], ["O", 0.4427, 0.4286, 0.8156], ["Ti", 0.8588, 0.9147, 0.5144], ["O", 0.337, 0.0028, 0.5575], ["O", 0.3826, 0.5636, 0.72], ["N", 0.1942, 0.5519, 0.8368], ["O", 0.2378, 0.2813, 0.7086], ["O", 0.7167, 0.4179, 0.6362], ["Ge", 0.8307, 0.6323, 0.919], ["O", 0.6354, 0.6249, 0.9885], ["N", 0.8927, 0.4307, 0.6981], ["O", 0.4573, 0.9661, 0.4803], ["O", 0.3344, 0.5286, 0.5483], ["Ti", 0.851, 0.8324, 0.7078], ["O", 0.5317, 0.4728, 0.4865], ["O", 0.4465, 0.085, 0.8051], ["O", 0.272, 0.4219, 0.6318], ["O", 0.085, 0.6221, 0.5426], ["O", 0.5186, 0.8068, 0.9538], ["Ti", 0.4325, 0.2592, 0.8108], ["O", 0.8311, 0.1919, 0.6401], ["O", 0.9937, 0.0046, 0.4963], ["O", 0.515, 0.0936, 0.6943], ["N", 0.8146, 0.4927, 0.9512], ["Ge", 0.379, 0.8863, 0.5201], ["O", 0.5225, 0.3161, 0.9454], ["N", 0.6482, 0.8783, 0.5977], ["O", 0.7962, 0.2977, 0.5577], ["O", 0.2986, 0.4702, 0.952], ["O", 0.9781, 0.2374, 0.4787], ["Ti", 0.9152, 0.3423, 0.5155], ["Ge", 0.1055, 0.6644, 0.8073], ["Ge", 0.2264, 0.0085, 0.9161], ["O", 0.0549, 0.3546, 0.5539], ["Ge", 0.183, 0.1982, 0.7541], ["O", 0.7019, 0.9114, 0.6918], ["N", 0.9649, 0.9292, 0.738], ["O", 0.6845, 0.6403, 0.4577], ["Ge", 0.5779, 0.2357, 0.7066], ["O", 0.2063, 0.7124, 0.908], ["N", 0.4463, 0.8401, 0.6486], ["Ti", 0.9334, 0.0682, 0.6208], ["Ti", 0.1407, 0.2763, 0.5927], ["N", 0.4429, 0.2146, 0.8778], ["O", 0.5474, 0.2717, 0.7608], ["O", 0.7877, 0.4007, 0.7963], ["O", 0.5967, 0.9577, 0.8824], ["O", 0.1153, 0.6337, 0.4545], ["O", 0.2919, 0.1322, 0.6352], ["O", 0.6963, 0.9721, 0.5128], ["O", 0.0332, 0.1058, 0.6716], ["Ti", 0.4644, 0.044, 0.8599], ["Ge", 0.0651, 0.7882, 0.8991], ["O", 0.3509, 0.3461, 0.4538], ["O", 0.6132, 0.1387, 0.4516], ["Ti", 0.396, 0.4344, 0.5886], ["Ge", 0.192, 0.0592, 0.6726], ["Ge", 0.2491, 0.6615, 0.7151], ["O", 0.6292, 0.5808, 0.7115], ["O", 0.7658, 0.7617, 0.7533], ["Ge", 0.9765, 0.5501, 0.7248], ["O", 0.7404, 0.2302, 0.7197], ["Ge", 0.2862, 0.7896, 0.6521], ["Ge", 0.3944, 0.1271, 0.5876], ["O", 0.4038, 0.2043, 0.0023], ["O", 0.6232, 0.4655, 0.8756], ["Ti", 0.7179, 0.2537, 0.7848], ["O", 0.1146, 0.1099, 0.9919], ["O", 0.2416, 0.7217, 0.6038], ["N", 0.9787, 0.5729, 0.7834], ["N", 0.8818, 0.7835, 0.557], ["Ti", 0.678, 0.2981, 0.5957], ["O", 0.0639, 0.1297, 0.5892], ["O", 0.0133, 0.2119, 0.7492], ["O", 0.915, 0.6742, 0.6927], ["O", 0.0619, 0.3274, 0.6469], ["O", 0.8949, 0.8972, 0.6438], ["Ti", 0.615, 0.3053, 0.8892], ["Ge", 0.9136, 0.4667, 0.8227], ["O", 0.751, 0.3334, 0.4766], ["Ti", 0.5421, 0.9246, 0.6937], ["O", 0.3242, 0.966, 0.8749], ["Ge", 0.1791, 0.402, 0.677], ["Ti", 0.8172, 0.5409, 0.6497], ["O", 0.4293, 0.6213, 0.8767], ["Ge", 0.5248, 0.5451, 0.84], ["O", 0.0313, 0.7665, 0.8441], ["N", 0.2468, 0.2702, 0.8014], ["O", 0.6264, 0.1242, 0.9839], ["O", 0.3216, 0.2687, 0.5708], ["Ti", 0.9495, 0.0665, 0.7766], ["Ti", 0.5356, 0.7498, 0.6063], ["Ge", 0.6621, 0.0174, 0.5665], ["O", 0.6232, 0.2415, 0.8339], ["O", 0.5485, 0.385, 0.5751], ["O", 0.0807, 0.947, 0.9078], ["O", 0.7733, 0.2689, 0.9046], ["O", 0.7526, 0.9355, 0.9558], ["Ge", 0.6194, 0.6992, 0.7523], ["O", 0.8469, 0.8228, 0.4661], ["Ti", 0.6981, 0.5058, 0.4919]]}, "definitions": "The barrier for holes is the channel's valence edge less the insulator's, and that for electrons is the insulator's conduction edge less the channel's. By our own rule, the glass's valence edge passes over one filled level for every 20 anions, which in oxides usually puts it 0.2 to 0.7 eV under the highest, and with nitrogen can put it further. Its conduction edge passes over up to as many empty levels that are spread over fewer than ten atoms.", "notes_on_the_results": {"why_null": "Most of this design's stacks have no gap, so charge can cross their interfaces and pin the line-up. The mean barriers are left null, as are those of each stack with no gap."}, "run_times": ["r²SCAN and HSE06 on the channel's crystal in our DFT code (8 atoms): 26 s on 16 vCPUs (Intel Xeon).", "melt, quench and vibrations of the glass with PET-MAD, 6 runs (113 atoms): 2,530 to 3,246 s each on 4 vCPUs (AMD EPYC).", "r²SCAN relaxation of the glass in our DFT code, 6 runs (113 atoms): 341 to 822 s each on 16 vCPUs (AMD EPYC, Intel Xeon).", "levels of the glass in our DFT code, once with HSE06 and twice with dielectric-dependent PBE0, 6 runs (113 atoms): 403 to 1,390 s each on 16 vCPUs (AMD EPYC, Intel Xeon).", "melt and quench of the insulator on the channel with PET-MAD, 10 runs (227 atoms): 1,005 to 5,344 s each on 16 vCPUs (AMD EPYC).", "r²SCAN relaxation of the stack in our DFT code, 10 runs (227 atoms): 140 to 290 s each on 16 vCPUs (AMD EPYC, Intel Xeon)."]}